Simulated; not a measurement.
{"formula": "Cu3BS4", "space_group": "I-42m", "property": "relaxed structure and formation energy", "method": {"name": "r²SCAN", "program": "dft", "known_error": "On compounds other than oxides and halides in our tests, it missed measured formation enthalpies by 0.06 eV per atom and volumes by 1.6% on average. Its competing phases and elements may have used any of our builds. Put on one zero, their energies agreed within 0.13 meV per atom in nine of ten, but about one magnetic run in fifty ended in another state."}, "notes": ["A learned potential took the relaxation's first steps, and DFT finished it. No distortion of lower symmetry was looked for, except any that an order of spins or orbitals brings, so the crystal may be unstable against one.", "The hull is built from a list of measured and predicted phases of these elements, in the same method. Most of those were relaxed by a learned potential and then loosely by DFT, which in a few left the potential's cell as it was.", "In our tests the cohesive energies of 22 transition metals missed by 0.4 eV per atom on average, and a compound carries its elements' errors in proportion.", "The states at the Fermi level are averaged over about 0.1 eV.", "A label such as Cu1 counts that element's sites, in the structure's order.", "The formation energy is relative to fcc Cu, α-rhombohedral B and orthorhombic S₈.", "Our list of phases has no other structure of this formula, so none was compared."], "structure": {"cell": {"a": 5.016, "c": 9.967}, "sites": [["Cu", "2a", 0, 0, 0], ["Cu", "4d", 0, 0.5, 0.25], ["B", "2b", 0, 0, 0.5], ["S", "8i", 0.2214, 0.2214, 0.3872]], "relaxed_in": "r²SCAN", "before_relaxation": {"source": "a calculated one from the Alexandria database", "space_group": "I-42m", "cell": {"a": 5.045, "c": 10.045}, "sites": [["Cu", "2a", 0, 0, 0], ["Cu", "4d", 0, 0.5, 0.25], ["B", "2b", 0, 0, 0.5], ["S", "8i", 0.2203, 0.2203, 0.3878]]}}, "values": {"formation_energy_eV_per_atom": -0.401, "energy_above_hull_meV_per_atom": 0, "cohesive_energy_eV_per_atom": 4.11, "band_gap_eV": 0.0, "states_at_fermi_level_per_eV_per_atom": 0.59, "unenhanced_sommerfeld_coefficient_mJ_per_K2_per_mol_of_atoms": 1.39, "density_g_per_cm3": 4.37, "volume_Å3_per_atom": 15.67, "magnetic_order": "none", "dimensions_of_bonding": 3, "is_polar": false, "nearest_neighbours_Å": {"B–S": 1.93, "Cu–S": 2.25}, "neighbours": {"Cu1": "4 S at 2.27 Å [CuS₄ tetrahedron, angles 104 to 121°]", "Cu2": "4 S at 2.25 Å [CuS₄ tetrahedron, angles 105 to 112°]", "B": "4 S at 1.93 Å", "S": "1 B at 1.93 Å and 3 Cu (2 at 2.25 and 1 at 2.27 Å)"}, "shortest_distances_of_other_pairs_Å": {"Cu–Cu": 3.54}, "lowest_mixture_of_other_formulas": [{"formula": "Cu2BS3", "space_group": "Cc", "share_of_atoms": 0.75, "formation_energy_eV_per_atom": -0.414, "structure_is_by_analogy": true}, {"formula": "CuS", "space_group": "R-3m", "share_of_atoms": 0.25, "formation_energy_eV_per_atom": -0.293, "structure_is_from": "our own calculations"}], "energy_above_that_mixture_meV_per_atom": -18}, "notes_on_the_results": {"notes": ["Through its 4 S, each Cu shares corners with 8 Cu (Cu–S–Cu 103 to 104°) and 4 B. Through its 4 S, B shares corners with 12 Cu.", "The CuS in the mixture lies 8 meV per atom below a measured form, which is in space group P6_3/mmc (COD 9009723).", "The relaxed crystal is itself among the listed phases, one from Alexandria.", "No lower state came from starting with parallel or opposed spins."]}, "run_times": {"relaxation_and_ground_state": ["The learned potential PET-MAD, first guess at the structure, which DFT may not use (8 atoms): 15 s on 4 vCPUs (Intel Xeon).", "r²SCAN single point, 12 runs: from 6 s (8 atoms, 75 k-points, spin-polarised) to 49 s (16 atoms, 128 k-points, spin-polarised, light settings) on 4 vCPUs, summing to 3.1 min.", "r²SCAN relaxation (8 atoms, 288 k-points, 5 steps): 11 s on 4 vCPUs (Intel Xeon 6975P-C).", "r²SCAN single point with band energies (8 atoms, 400 k-points, bands at 153 k-points): 17 s on 4 vCPUs (Intel Xeon 6975P-C).", "Together these used 15 vCPU-minutes."]}}